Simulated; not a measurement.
{"formula": "MnIn5Br8", "space_group": "R3m", "property": "electric field gradients and quadrupole couplings", "method": {"name": "r²SCAN+U+rVV10 (U = 1.7 eV on Mn)", "program": "dft", "known_error": "In our tests on 74 crystals, none a known magnet or with a U, 83 quadrupole couplings lay typically 10% from the measured ones, but small ones can be far off, and in four salts with nearly degenerate d orbitals Fe's Mössbauer splittings were mostly 1.6 to 3 times too large."}, "notes": ["The gradients are for atoms at rest. Vzz is the tensor's principal value of largest size. A coupling is the size of eQVzz/h, for the isotope's tabulated quadrupole moment Q (Stone, IAEA, INDC(NDS)-0833, 2021). A site's number counts its element's sites in the structure's order.", "Spin–orbit coupling is left out, which can move the gradients at and beside In. In our tests it moved some heavy elements' by next to nothing, and Bi's in Bi₂Se₃ by over half.", "The gradients are those of the magnetic state, whose order, uneven filling of the orbitals or slight distortion can give a site a gradient or an asymmetry that the structure's symmetry forbids. Where it makes a site's atoms differ, the largest is given. An NQR line leaves out the hyperfine field of that order, which would split it.", "The remaining notes are on the crystal's structure and ground state.", "In our tests on five chlorides and bromides, the gap in r²SCAN with a U was up to 1.5 eV too narrow.", "r²SCAN+U+rVV10 can choose the wrong magnetic order, or give one to a crystal that really has none."], "caution": "The crystal's structure or ground state is in some doubt; see the notes after the results.", "structure": {"cell": {"a": 9.408, "c": 19.107}, "sites": [["Mn", "3a", 0, 0, 0], ["In", "3a", 0, 0, 0.2132], ["In", "3a", 0, 0, 0.6419], ["In", "9b", 0.1612, 0.8388, 0.4506], ["Br", "3a", 0, 0, 0.3552], ["Br", "3a", 0, 0, 0.8691], ["Br", "9b", 0.1733, 0.8267, 0.2197], ["Br", "9b", 0.1902, 0.8098, 0.7133]], "relaxed_in": "r²SCAN+U+rVV10 (U = 1.7 eV on Mn)", "starting_structure": "a calculated one from the Alexandria database"}, "values": {"sites": {"Mn": {"Vzz_1e21_V_per_m2": -0.12, "asymmetry": 0.0, "isotope": "55Mn", "quadrupole_coupling_size_MHz": 0.956, "highest_NQR_line_MHz": 0.287}, "In1": {"Vzz_1e21_V_per_m2": -2.59, "asymmetry": 0.0, "isotope": "115In", "quadrupole_coupling_size_MHz": 48.3, "highest_NQR_line_MHz": 8.05}, "In2": {"Vzz_1e21_V_per_m2": 0.031, "asymmetry": 0.0, "isotope": "115In", "quadrupole_coupling_size_MHz": 0.583, "highest_NQR_line_MHz": 0.097}, "In3": {"Vzz_1e21_V_per_m2": 1.48, "asymmetry": 0.16, "isotope": "115In", "quadrupole_coupling_size_MHz": 27.7, "highest_NQR_line_MHz": 4.61}, "Br1": {"Vzz_1e21_V_per_m2": 22.5, "asymmetry": 0.0, "Vzz_axis": "along c (towards a neighbouring In)", "isotope": "79Br", "quadrupole_coupling_size_MHz": 168, "highest_NQR_line_MHz": 83.9}, "Br2": {"Vzz_1e21_V_per_m2": 12.9, "asymmetry": 0.0, "Vzz_axis": "along c (towards a neighbouring Mn)", "isotope": "79Br", "quadrupole_coupling_size_MHz": 96.3, "highest_NQR_line_MHz": 48.2}, "Br3": {"Vzz_1e21_V_per_m2": 24.9, "asymmetry": 0.02, "Vzz_axis": "towards a neighbouring In", "isotope": "79Br", "quadrupole_coupling_size_MHz": 186, "highest_NQR_line_MHz": 92.9}, "Br4": {"Vzz_1e21_V_per_m2": 15.9, "asymmetry": 0.12, "Vzz_axis": "towards a neighbouring Mn", "isotope": "79Br", "quadrupole_coupling_size_MHz": 119, "highest_NQR_line_MHz": 59.5}}}, "ground_state": {"method": "r²SCAN+U+rVV10", "program": "dft", "energy_above_hull_meV_per_atom": 131, "magnetic_order": "ferromagnetic"}, "notes_on_the_results": {"notes": ["By Löwdin's projections, Br1's p orbital along the axis of Vzz holds 1.63 electrons, and the two across it 1.84 each on average; Br3's p orbital along the axis of Vzz holds 1.62 electrons, and the two across it 1.85 each on average; Br4's p orbital along the axis of Vzz holds 1.75 electrons, and the two across it 1.87 each on average. These counts move charge from anions to cations, so they compare only between sites with like neighbours, and to about 0.03 electron. In our tests such counts followed large changes of a gradient, but not always those of about 10%.", "The remaining notes are on the crystal's structure and ground state.", "The crystal's relaxation moved far from the starting structure.", "The crystal's relaxation began in space group F-43m with 14 atoms in the primitive cell, and didn't keep that symmetry.", "The electrons with a U may settle in several states, and this is the lowest that a search found in this cell."]}, "run_times": {"this_property": ["r²SCAN+U+rVV10 single point with electric field gradients (14 atoms, 98 k-points, spin-polarised): 52 s on 16 vCPUs (Intel Xeon).", "r²SCAN+U+rVV10 single point (14 atoms, 98 k-points, spin-polarised): 58 s on 16 vCPUs (Intel Xeon).", "Together these used 29 vCPU-minutes."]}}